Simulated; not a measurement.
{"defect": "Mg in place of Zn", "passivant": "H", "place": "2.3 Å into the amorphous InGaZn₄O₇ from interface 1, amorphous InGaZn₄O₇ under amorphous HfO₂", "stack": "amorphous HfO₂ on amorphous InGaZn₄O₇", "series": ["H beside an impurity on one Zn site of amorphous InGaZn₄O₇ (at Zn28) in a stack of amorphous HfO₂ on amorphous InGaZn₄O₇, by the impurity"], "model": "The clean cell has 263 atoms and is 11.0 × 11.0 Å in the plane. It repeats 14 Å of amorphous InGaZn₄O₇ and 12 Å of amorphous HfO₂, with no vacuum. The periodic stack has 14 Å of amorphous InGaZn₄O₇ and 12 Å of amorphous HfO₂, with two abrupt interfaces and no hydrogen. Both glasses were melted and quenched together, with walls to keep their cations from mixing, on the learned potential NEP89, and then annealed on the learned potential PET-MAD, while a restraint kept the layers from polarising along the normal. This one was chosen from 10 that r²SCAN relaxed, by their energies, gaps, built-in fields and odd coordinations. r²SCAN aged it by keeping whichever of 560 local disturbances lowered it, and relaxed its atoms and its period at a fixed area. It is one model of many possible local structures.", "method": "Plane-wave PAW DFT in our DFT code, with waves that fade out about a cutoff of 510 eV and end at 561, the one k-point (¼, ¼, ¼) and 0.01 eV of Gaussian smearing. The meta-GGA r²SCAN and the screened hybrid HSE06 each relaxed all the atoms, at a fixed lattice. The learned potential PET-MAD, which knows no charge, relaxed 50 starts of the bare defect and 82 with the passivant, and proposed their forms. Rough neutral single points, and then the relaxed states' orbitals, suggested which charges could be stable with the Fermi level between about 0.0 and 2.7 eV on HSE06's scale below. No charge past ±4 was tried, nor past ±2 in a cell that differs from the clean one only by an O atom or an added H. r²SCAN relaxed the likeliest forms, and any that were built by rule, with the charge 0 or −1 when bare and +1, 0 or −1 with the passivant. In each charge that the bare defect or the passivated one held, it also relaxed any new form among the lowest two that another learned potential found from those forms and 32 or more distortions. For the bare and the passivated defect that search had two rounds, whose starts and forms are counted together, repeats included. The second had more and other distortions, and handed up to twice as many forms to r²SCAN. HSE06 relaxed the lowest of them, and further starts. Each charge's lowest state was then solved again with a free spin and a search for lower electronic states. A charge counts only if it stays at the defect, and its periodic images are removed by this study's own solution of Komsa and Pasquarello's model for layered dielectrics. The single points are only of the charges that HSE06 holds. So small a cell can't show a shallow level. A layer's band edges are calculated apart, in the same functional on a k-mesh, and lined up by the potential at its inner atoms. They are the bulk material's, and lack a thin layer's confinement, though a monolayer's are those of the lone sheet. A crystal's have r²SCAN's shift from spin–orbit coupling, which nothing else has, and a glass's lie in the tails of its bands. No energy has vibrations or temperature.", "known_errors": "Against 10 measured activation energies of H₂'s reaction with dangling bonds and of the H's loss, with zero-point terms, HSE06 was 0.35 eV off on average (16% of their size). That missed our marks, but beat predicting no change between like cases. The others' mean misses were: HISS 0.36 eV (17%), r²SCAN 0.39 eV (18%). At the Si and Ge of a channel, its barriers counted from H₂ in the gas were on average 0.33 eV too low (21%), and its energies to free an H atom 0.48 eV too high (18%). Some of the measured barriers count from H₂ dissolved in the oxide, which could move that first error by 0.1 eV (6%) either way. Those are all in Si, SiGe, SiC or SiO₂, and no other material's, passivant's or step's energy was checked. r²SCAN's anharmonic X–H stretches were on average 2.6% from 12 measured ones, some of them on free surfaces. That failed our check, as it did no better between like cases than predicting no change. Against 10 measured levels of dangling bonds at Si and SiC under SiO₂, HSE06 was 0.58 eV off on average (28% of the gap). That failed our check, as it did no better between like cases than predicting no change. On Si its +1/0 levels were on average 0.31 eV too low (28%), and its 0/−1 levels 0.13 eV too high (12%). On SiC those of a C adatom over a second-layer C, which may not be the measured centre, were 2.01 eV too high (62%). Against 46 measured levels of main-group defects in bulk crystals, placed in the middle of such stacks' channels, HSE06 gave a value for 43, and was 0.13 eV off on average (7% of the gap). That missed our marks, but beat predicting no change between like cases. Against 24 measured levels of transition metals placed likewise, HSE06 was 0.18 eV off on average (13% of the gap). That passed our check. Against 9 measured levels in insulators, which are less surely assigned, HSE06 gave a value for 7, and was 0.54 eV off on average (8% of the insulator's calculated gap), mostly too low. That missed our marks, but beat predicting no change between like cases. Against 36 measured valence offsets at insulators, HSE06 was 0.73 eV off on average (36% of their size), mostly too low. That missed our marks, but beat predicting no change between like cases. HSE06's isotropic hyperfine couplings were a median of 22% from 9 measured ones. That missed our marks, but beat predicting no change between like cases. A 4×4 k-mesh moved r²SCAN's formation energies of seven defects by up to 0.03 eV (about 1%) in a stack on Si that is 12 Å wide, and a Si vacancy's by 0.18 eV (about 5%) in one of 11 Å. The search for forms had one round unless the method says two, and it can miss a lower one, above all in a glass. After one round, a harder search put some charge over 0.1 eV lower in r²SCAN in 18 of 70 random defects, by 0.55 eV on average (19% of those formation energies) and up to 1.3. After two, a third round did so in 8 of 50 others, by 0.47 eV on average (23% of those formation energies) and up to 1.0. A state with fewer than two unpaired electrons had our DFT code's light search for lower electronic states, and its standard one lowered none of 180 such states. In 139 defects, VASP's r²SCAN levels on the same structures differed by 0.02 eV on average (0.8% of the first layer's HSE06 gap). In 73 cases drawn at random, a wider search from another seed found a passivated form over 0.1 eV lower in r²SCAN for 21, by up to 3.44 eV (74% of its binding energy). In 69 cases, VASP's r²SCAN binding energy on the same structures differed by 0.03 eV on average (0.5%).", "notes": ["The lone interstitial: In HSE06's charge +1 it brings the new bonds Zn64–O97 and O109–H264.", "In HSE06 the valence band of amorphous HfO₂ reaches into the gap of amorphous InGaZn₄O₇, to 0.30 eV, so a level or a Fermi level under that lies in that band.", "Bare: None of the other charges that were tried gave HSE06 a deep level in that range. This cell can't show a shallow level.", "With the passivant: Other charges were tried only in r²SCAN, which gave none that HSE06 took up. This cell can't show a shallow level."], "conventions": "Edges, levels and orbitals count from each functional's own valence edge of amorphous InGaZn₄O₇, where that layer comes nearest to the bare defect, though a lone interstitial inside that layer counts from the edge at its own place. A built-in field makes that edge vary with depth, which moves any energy that changes the charge. A binding energy is what it takes to remove the passivant, and a reaction energy is negative where passivation gives energy off. An energy at an edge or at mid-gap has the Fermi level there in amorphous InGaZn₄O₇, and each defect in its lowest held charge. Atoms keep their numbers in the clean stack, added ones follow those, and z runs across the layers. Each near atom is at its periodic image nearest the defect, so a bond may cross the cell's edge. An IAO charge is an atom's charge in our DFT code's intrinsic atomic orbitals.", "band_edges_eV": {"HSE06": {"amorphous InGaZn₄O₇": {"valence": 0.0, "conduction": 2.47}, "amorphous HfO₂": {"valence": 0.3, "conduction": 5.86}}, "HISS": {"amorphous InGaZn₄O₇": {"valence": 0.0, "conduction": 3.4}, "amorphous HfO₂": {"valence": 0.34, "conduction": 6.7}}, "TASK": {"amorphous InGaZn₄O₇": {"valence": 0.0, "conduction": 2.25}, "amorphous HfO₂": {"valence": 0.11, "conduction": 5.43}}, "r²SCAN": {"amorphous InGaZn₄O₇": {"valence": 0.0, "conduction": 1.32}, "amorphous HfO₂": {"valence": 0.16, "conduction": 4.6}}}, "binding_energy_eV": {"against a free H atom": {"at the valence edge": {"HSE06": 5.55, "HISS": 6.25, "r²SCAN": 4.6}, "at mid-gap": {"HSE06": 4.31, "HISS": 4.55, "r²SCAN": 3.94}, "at the conduction edge": {"HSE06": 3.07, "HISS": 2.85, "r²SCAN": 3.28}}, "against interstitial H, as found at one place 5.8 Å into the amorphous InGaZn₄O₇": {"at the valence edge, where HSE06 gives that the charge +1": {"HSE06": 0.7, "r²SCAN": 0.64}, "at mid-gap, where HSE06 gives that the charge +1": {"HSE06": 0.7, "r²SCAN": 0.64}, "at the conduction edge, where HSE06 gives that the charge +1": {"HSE06": 0.7, "r²SCAN": 0.64}}}, "reaction_energy_at_mid-gap_eV": {"exchanging atoms with H₂ molecules": {"HSE06": -2.05, "HISS": -2.29, "r²SCAN": -1.61}}, "effect on the gap of amorphous InGaZn₄O₇": {"bare, it is neutral across the gap; with the passivant, it has the charge +1 across the gap, as a fixed charge or an ionised donor": ["HSE06", "HISS", "r²SCAN"]}, "lowest_held_charges_as_the_Fermi_level_rises_through_that_gap": {"bare": {"HSE06": ["0"], "HISS": ["0"], "TASK": ["0"], "r²SCAN": ["0"]}, "passivated": {"HSE06": ["+1"], "HISS": ["+1"], "r²SCAN": ["+1"]}}, "charge_transition_levels_eV": {"bare": "No deep level was found.", "passivated": "No deep level was found."}, "agreement_of_the_functionals": {"spread_of_the_binding_energy_at_mid-gap": "0.61 eV, or 14% of HSE06's binding energy", "all_give_the_reaction_with_the_elements_one_sign": true, "all_give_one_effect_on_the_gap": true}, "bare_at_mid-gap_in_HSE06": [{"charge": "0", "net_spin_moment_mu_B": 0, "atoms": [{"atom": "Mg264", "bonds_angstrom": {"O129": 1.952, "O92": 2.008, "O137": 2.043, "O230": 2.068, "O122": 2.218}, "iao_charge": 1.65}, {"atom": "Zn32", "bonds_angstrom": {"O190": 1.971, "O117": 1.975, "O81": 2.039, "O241": 2.044}, "bond_angles_degrees": [87.2, 89.4, 106.3, 115.6, 119.7, 137.5], "iao_charge": 1.51, "iao_charge_in_the_clean_stack": 1.52}, {"atom": "O92", "bonds_angstrom": {"Ga9": 1.879, "Mg264": 2.008, "In14": 2.074, "Zn59": 2.109}, "bond_angles_degrees": [94.5, 99.5, 101.6, 102.4, 107.2, 147.6], "iao_charge": -1.04, "iao_charge_in_the_clean_stack": -1.02}, {"atom": "Zn36", "bonds_angstrom": {"O97": 1.918, "O68": 1.932, "O220": 1.978, "O243": 2.035}, "bond_angles_degrees": [82.7, 92.1, 104.5, 114.3, 121.7, 131.7], "iao_charge": 1.48, "iao_charge_in_the_clean_stack": 1.49}, {"atom": "O190", "bonds_angstrom": {"Zn32": 1.971, "Zn53": 2.032, "In14": 2.207, "Hf174": 2.363}, "bond_angles_degrees": [91.6, 92.3, 94.8, 106.9, 116.8, 143.3], "iao_charge": -1.13, "iao_charge_in_the_clean_stack": -1.03}, {"atom": "Zn53", "bonds_angstrom": {"O111": 1.93, "O217": 1.979, "O142": 2.02, "O190": 2.032}, "bond_angles_degrees": [84.8, 101.2, 110.7, 114.3, 117.6, 120.4], "iao_charge": 1.49, "iao_charge_in_the_clean_stack": 1.49}], "new_bonds_angstrom": {"Zn29–O122": 1.99, "Zn53–O190": 2.03, "Zn59–O92": 2.11, "O92–Mg264": 2.01, "O122–Mg264": 2.22, "O129–Mg264": 1.95, "O137–Mg264": 2.04, "O230–Mg264": 2.07}, "broken_bonds_angstrom": {"Zn32–O92": 3.4, "Zn36–O190": 2.95, "Zn53–O92": 3.34}, "largest_move_of_a_host_atom_angstrom": {"within 5 Å": 1.43, "beyond": 0.36}, "included_correction_for_periodic_images_eV": -0.02}], "passivated_in_HSE06": [{"charge": "+1", "net_spin_moment_mu_B": 0, "atoms": [{"atom": "Mg264", "bonds_angstrom": {"O129": 1.941, "O92": 2.0, "O230": 2.088, "O137": 2.129, "O122": 2.223}, "iao_charge": 1.65}, {"atom": "H265", "bonds_angstrom": {"O137": 0.976}, "iao_charge": 0.35}, {"atom": "Zn32", "bonds_angstrom": {"O190": 1.974, "O117": 1.979, "O81": 2.037, "O241": 2.039}, "bond_angles_degrees": [88.1, 88.5, 107.8, 113.1, 118.9, 139.2], "iao_charge": 1.51, "iao_charge_in_the_clean_stack": 1.52}, {"atom": "O92", "bonds_angstrom": {"Ga9": 1.891, "Mg264": 2.0, "In14": 2.069, "Zn59": 2.094}, "bond_angles_degrees": [95.2, 99.7, 102.9, 104.9, 107.6, 141.7], "iao_charge": -1.05, "iao_charge_in_the_clean_stack": -1.02}, {"atom": "Zn36", "bonds_angstrom": {"O68": 1.931, "O97": 1.931, "O220": 1.974, "O243": 2.03}, "bond_angles_degrees": [82.8, 93.1, 105.0, 112.8, 118.9, 134.1], "iao_charge": 1.48, "iao_charge_in_the_clean_stack": 1.49}, {"atom": "O190", "bonds_angstrom": {"Zn32": 1.974, "Zn53": 2.018, "In14": 2.146, "Hf174": 2.345}, "bond_angles_degrees": [92.5, 93.3, 95.8, 103.1, 119.8, 141.2], "iao_charge": -1.13, "iao_charge_in_the_clean_stack": -1.03}, {"atom": "Zn53", "bonds_angstrom": {"O111": 1.953, "O217": 1.953, "O142": 2.004, "O190": 2.018}, "bond_angles_degrees": [84.0, 104.3, 109.5, 111.1, 119.8, 121.1], "iao_charge": 1.49, "iao_charge_in_the_clean_stack": 1.49}], "new_bonds_angstrom": {"Zn29–O122": 1.99, "Zn53–O190": 2.02, "Zn59–O92": 2.09, "O92–Mg264": 2.0, "O122–Mg264": 2.22, "O129–Mg264": 1.94, "O137–Mg264": 2.13, "O137–H265": 0.98, "O230–Mg264": 2.09}, "broken_bonds_angstrom": {"Zn32–O92": 3.47, "Zn36–O190": 3.03, "Zn53–O92": 3.4}, "largest_move_of_a_host_atom_angstrom": {"within 5 Å": 1.45, "beyond": 0.22}, "included_correction_for_periodic_images_eV": 0.02, "near_atoms_angstrom": {"O137": [0.04, 0.82, 0.35], "H265": [-0.63, 1.22, -0.23], "Mg264": [0.63, -1.22, 0.23], "O92": [2.36, -0.26, -0.06], "O230": [-1.01, -2.1, -0.71], "In21": [-1.79, -0.48, -1.71], "In14": [1.94, 1.75, -0.29], "O129": [-0.08, -1.96, 1.88], "Zn37": [-0.58, 1.71, 2.11], "O98": [-2.05, 1.51, -1.17], "O100": [0.01, -0.23, -2.79], "O143": [0.55, 2.52, -1.92], "O127": [-2.35, 0.74, 2.11], "O117": [0.65, 0.56, 3.2], "Zn50": [-3.14, 1.34, 0.46], "O122": [2.26, -2.72, 0.45], "Zn59": [2.97, -0.83, -1.99], "Ga11": [-1.25, 2.65, -2.31], "O220": [-0.54, 3.6, 1.24], "Ga9": [3.54, -1.44, 0.84], "O190": [2.86, 2.22, 1.59], "Zn24": [-0.94, -3.73, 1.28], "O241": [2.99, -0.92, 2.75], "Zn32": [2.57, 1.04, 3.15], "Zn36": [1.1, 4.45, 0.54], "O97": [2.5, 3.87, -0.66], "O68": [0.65, -4.69, 0.32], "Zn53": [4.79, 1.7, 1.3], "O111": [5.19, 1.74, -0.61], "O243": [1.52, 4.66, 2.51], "O217": [-5.37, 0.4, 2.48], "O81": [3.25, 2.55, 4.33], "Hf174": [3.41, 4.05, 2.95], "O142": [5.17, 3.47, 2.15]}}], "hydrogen's_vibrations_in_r²SCAN": {"charge": "+1", "stretches_with_only_that_bond's_atoms_moving_per_cm": [{"bond": "O137–H265", "length_angstrom": 0.98, "with_H": {"harmonic": 3387, "anharmonic_fundamental": 3089}, "with_D": {"harmonic": 2466, "anharmonic_fundamental": 2309}}], "harmonic_modes_of_its_H_with_all_other_atoms_held_per_cm": [931, 1033, 3283], "their_zero_point_energy_eV": {"H": 0.325, "D": 0.23}}, "higher_forms_with_the_passivant": {"charge +1": {"r²SCAN": [{"eV_higher": 0.03, "net_spin_moment_mu_B": 0, "new_bonds_angstrom": {"Zn29–O122": 2.01, "Zn53–O190": 2.06, "Zn59–O92": 2.2, "O92–Mg264": 1.99, "O122–Mg264": 2.21, "O129–Mg264": 1.95, "O137–Mg264": 2.07, "O137–H265": 0.98, "O230–Mg264": 2.06}, "broken_bonds_angstrom": {"Ga3–O67": 2.77, "In14–O137": 3.16, "Zn32–O92": 3.42, "Zn36–O190": 3.03, "Zn48–O143": 2.54, "Zn53–O92": 3.55}}, {"eV_higher": 0.18, "net_spin_moment_mu_B": 0, "new_bonds_angstrom": {"Zn29–O122": 1.99, "Zn53–O190": 2.03, "Zn59–O92": 2.11, "O92–Mg264": 2.02, "O100–H265": 1.0, "O122–Mg264": 2.17, "O129–Mg264": 1.94, "O137–Mg264": 2.05, "O230–Mg264": 2.11}, "broken_bonds_angstrom": {"Ga3–O67": 2.62, "Zn32–O92": 3.37, "Zn36–O190": 2.97, "Zn40–O124": 2.73, "Zn53–O92": 3.3}}, {"eV_higher": 0.25, "net_spin_moment_mu_B": 0, "new_bonds_angstrom": {"Zn59–O122": 2.23, "O122–Mg264": 1.93, "O129–Mg264": 1.92, "O137–Mg264": 2.0, "O137–H265": 0.99, "O230–Mg264": 1.97}, "broken_bonds_angstrom": {"In21–O137": 3.19}}, {"eV_higher": 0.53, "net_spin_moment_mu_B": 0, "new_bonds_angstrom": {"Zn53–O190": 2.23, "O92–H265": 0.97, "O122–Mg264": 1.98, "O129–Mg264": 1.91, "O137–Mg264": 1.95, "O230–Mg264": 1.98}, "broken_bonds_angstrom": {"Zn32–O92": 2.92, "Zn36–O190": 2.82}}, {"eV_higher": 0.6, "net_spin_moment_mu_B": 0, "new_bonds_angstrom": {"Zn29–O122": 2.01, "Zn53–O190": 2.04, "Zn59–O92": 2.1, "O92–Mg264": 1.98, "O122–Mg264": 2.17, "O129–Mg264": 1.94, "O137–Mg264": 2.03, "O230–Mg264": 2.2, "O230–H265": 0.98}, "broken_bonds_angstrom": {"Zn32–O92": 3.38, "Zn36–O190": 2.94, "Zn53–O92": 3.3}}, {"eV_higher": 0.97, "net_spin_moment_mu_B": 0, "new_bonds_angstrom": {"Zn29–O122": 2.01, "Zn53–O190": 2.04, "Zn59–O92": 2.12, "O92–Mg264": 1.96, "O129–Mg264": 1.98, "O129–H265": 1.04, "O137–Mg264": 1.93, "Hf179–O198": 2.69, "O230–Mg264": 1.98}, "broken_bonds_angstrom": {"Ga3–O67": 2.76, "Zn26–O129": 2.7, "Zn32–O92": 3.39, "Zn36–O190": 3.02, "Zn53–O92": 3.51, "Hf164–O233": 2.87, "Hf182–O192": 2.88}}, {"eV_higher": 1.39, "net_spin_moment_mu_B": 0, "new_bonds_angstrom": {"O122–Mg264": 1.98, "O122–H265": 0.97, "O129–Mg264": 1.89, "O137–Mg264": 1.92, "O230–Mg264": 1.94}}]}}, "charges_tried_and_not_held_with_the_passivant": {"r²SCAN": {"0": "an electron lay in the stack's own empty states, wholly or in part"}}, "run_times": ["r²SCAN relaxation in our DFT code, 57 runs (263 to 264 atoms): 108 to 1,607 s each on 16 vCPUs (AMD EPYC, Intel Xeon).", "search of the defect's forms with the learned potential PET-MAD, 6 runs (263 to 264 atoms): 203 to 929 s each on 16 vCPUs (AMD EPYC, Intel Xeon).", "r²SCAN single point with a search for lower states in our DFT code, 6 runs (263 to 264 atoms): 173 to 387 s each on 32 vCPUs (AMD EPYC, Intel Xeon).", "r²SCAN rough single points on the proposed forms in our DFT code, 15 runs (263 to 264 atoms): 153 to 359 s each on 16 vCPUs (AMD EPYC, Intel Xeon).", "relaxations with a learned potential, and not DFT, 9 runs (263 to 264 atoms): 8 to 20 s each on one shared H100.", "HSE06 relaxation in our DFT code, 8 runs (263 to 264 atoms): 23 to 180 s each on one H200.", "HSE06 single point with a search for lower states in our DFT code (263 atoms): 1,211 s on 32 vCPUs (AMD EPYC).", "HSE06 single point with a search for lower states in our DFT code, 3 runs (263 to 264 atoms): 60 to 66 s each on one H200.", "HISS single point with a search for lower states in our DFT code, 2 runs (263 to 264 atoms): 78 to 79 s each on one H200.", "HISS single point with a search for lower states in our DFT code (263 atoms): 1,617 s on 32 vCPUs (AMD EPYC).", "TASK single point with a search for lower states in our DFT code, 2 runs (263 atoms): 174 to 353 s each on 32 vCPUs (AMD EPYC, Intel Xeon).", "r²SCAN displacements of hydrogen in our DFT code (264 atoms): 739 s on 16 vCPUs (AMD EPYC).", "HSE06 relaxation in our DFT code, 2 runs (264 atoms): 27 to 31 s each on one H100.", "HSE06 single point with a search for lower states in our DFT code (264 atoms): 64 s on one H100."]}